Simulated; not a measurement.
{"formula": "CmFePO", "space_group": "P4/nmm", "property": "altermagnetism and spin splitting", "method": {"name": "r²SCAN", "program": "dft", "known_error": "Its classing of a given order agreed with a second analysis for all 137 antiferromagnets in our tests, so it is as sure as the calculated order and structure."}, "notes": ["These values belong to the calculated collinear order, which may well not be the real one, and another order would have others.", "The values leave out spin–orbit coupling.", "The remaining notes are on the crystal's structure and ground state.", "Nearly all the compounds of Cm from which the hull is built are copies of like elements' compounds, so a missing competing phase is likelier than usual.", "In square sheets of Fe in tetrahedra, r²SCAN gives moments that are too large, and often a gap. Real crystals with such sheets are mostly metals, with smaller moments or, as in FeSe and LiFeAs, no magnetic order.", "r²SCAN can give a metal moments that are too large, or that the real one lacks, and can choose the wrong order."], "caution": "The crystal's structure or ground state is in some doubt; see the notes after the results.", "values": {"is_altermagnet": false, "largest_spin_moment_within_a_sphere_μB": 6.29}, "structure": {"origin_choice": 2, "cell": {"a": 3.892, "c": 8.359}, "sites": [["Cm", "2c", 0.25, 0.25, 0.3536], ["Fe", "2a", 0.75, 0.25, 0], ["P", "2c", 0.25, 0.25, 0.8522], ["O", "2b", 0.75, 0.25, 0.5]], "relaxed_in": "r²SCAN", "starting_structure": "a guess, made by putting other elements into another crystal's structure, with its cell estimated from like compounds, by learned potentials and a fit to DFT's volumes"}, "ground_state": {"method": "r²SCAN", "program": "dft", "energy_above_hull_meV_per_atom": 0, "magnetic_order": "antiferromagnetic", "kind_of_order_is_decided_in_this_method": false}, "notes_on_the_results": {"notes": ["In the calculated order, spins are opposed in half of the Fe–Fe pairs at 2.75 Å and in half of the Cm–Fe pairs at 3.54 Å. The real crystal's pattern can be another.", "It isn't an altermagnet, since a translation takes one spin's atoms to the other's, which makes the two spins' bands the same at every k-point. None of the orders that were searched is one.", "The remaining notes are on the crystal's structure and ground state.", "In its magnetic order, a distortion strains the crystal by up to 1.0% and shifts atoms by up to 0.01 Å, which is averaged out in the structure that is given.", "Its orders lie further apart than couplings of spins could put them, mostly by their fillings of the 5f orbitals, so the order is in doubt."]}}